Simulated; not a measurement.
{"formula": "LuNiP", "space_group": "P6_3/mmc", "property": "electric field gradients and quadrupole couplings", "method": {"name": "r²SCAN", "program": "our DFT code", "known_error": "In our tests on 74 crystals, 83 quadrupole couplings of various elements lay typically 10% from the measured ones, and within 25% four times in five, though small ones can be far off."}, "notes": ["The gradients are for atoms at rest. Vzz is the tensor's principal value of largest size. A coupling is the size of eQVzz/h, for the isotope's tabulated quadrupole moment Q (Stone, IAEA, INDC(NDS)-0833, 2021). A site's number counts its element's sites in the structure's order.", "Spin–orbit coupling is left out, which can move the gradients at and beside Lu. In our tests it moved some heavy elements' by next to nothing, and Bi's in Bi₂Se₃ by over half.", "The gradient at Ni is less sure than the known error says. In our repeats of gradients over 0.3 × 10²¹ V/m² that passed our other checks, our DFT code's and VASP's sizes differed by over a quarter at 17 of 48 sites of Ni and 12 of 44 of Ir, against 4% of all others."], "caution": "Some of these results are doubtful; see the notes after them.", "structure": {"cell": {"a": 3.828, "c": 15.004}, "sites": [["Lu", "2a", 0, 0, 0], ["Lu", "2b", 0, 0, 0.25], ["Ni", "4f", "1/3", "2/3", 0.1302], ["P", "4f", "1/3", "2/3", 0.6217]], "relaxed_in": "r²SCAN", "starting_structure": "a calculated one from the Materials Project"}, "values": {"sites": {"Lu1": {"Vzz_1e21_V_per_m2": -1.19, "asymmetry": 0.0, "Vzz_axis": "along c", "isotope": "175Lu", "quadrupole_coupling_size_MHz": 100, "highest_NQR_line_MHz": 21.5}, "Lu2": {"Vzz_1e21_V_per_m2": 1.93, "asymmetry": 0.0, "Vzz_axis": "along c", "isotope": "175Lu", "quadrupole_coupling_size_MHz": 163, "highest_NQR_line_MHz": 34.9}, "Ni": {"Vzz_1e21_V_per_m2": 4.6, "asymmetry": 0.0, "isotope": "61Ni", "quadrupole_coupling_size_MHz": 18.0, "highest_NQR_line_MHz": 9.01}, "P": {"Vzz_1e21_V_per_m2": 0.09, "asymmetry": 0.0}}}, "ground_state": {"method": "r²SCAN", "program": "our DFT code", "energy_above_hull_meV_per_atom": 0, "magnetic_order": "none"}, "notes_on_the_results": {"notes": ["At Lu1, a coarser mesh of k-points changes the gradient by 6%.", "At Ni and P, a coarser mesh of k-points may change the gradient by up to a quarter, or by 0.04 × 10²¹ V/m² where it is small."]}, "run_times": {"this_property": ["Our DFT code, r²SCAN single point with electric field gradients (12 atoms, 1,445 k-points): 21 s on 16 vCPUs (AMD EPYC).", "Our DFT code, r²SCAN single point with electric field gradients (12 atoms, 676 k-points): 37 s on 4 vCPUs (AMD EPYC).", "Together these used 8.1 vCPU-minutes."]}}